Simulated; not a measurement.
{"material": "monolayer BiOI on TaS₂", "family": "contacts to monolayer semiconductors", "design": {"channel": "BiOI", "contact": "TaS2", "face": null}, "system": "monolayer BiOI on TaS₂", "channel": "BiOI", "contact": "TaS₂", "contact_structure": "2H", "contact_face": "(0001)", "method": "One unstrained sheet on a slab of the contact, relaxed in r²SCAN+rVV10 by our DFT code, with 0.1 eV of Gaussian smearing, from a structure that the learned potential PET-MAD had chosen and relaxed. The Fermi level and the electrostatic potential are from r²SCAN+rVV10 single points in our DFT code. The work of separation is from r²SCAN+rVV10 single points on the whole and its two parts, in our DFT code. The free sheet's HSE06 band edges, from our DFT code, with spin–orbit shifts from HSE06 runs with and without the coupling in our DFT code, are placed by the electrostatic potential at the sheet's innermost atoms. The values are the cells' weighted mean. The check against measurements used spin–orbit shifts from r²SCAN+rVV10 in VASP, and wasn't repeated with the shifts that are used here.", "check_against_measurements": {"summary": "Against published spectra of 18 monolayers on clean conductors (such as those of Bruix et al.), hole barriers were 0.20 eV off (root mean square, and 0.64 at worst), and the change from one channel to another 0.13 eV off, while three monolayer transistors' electron barriers (Xing et al. and Liu et al.) were 0.16 to 0.63 eV under the calculated ones. The change from one contact to another is much less sure: in those spectra it was 0.23 eV off, no better than predicting no change (0.20), and in devices, mostly of thicker flakes that were calculated as one sheet, it was 0.34 eV off against 0.42, a gain that rests on one laboratory's series, with only 5 of 14 large calculated changes measured at half their size or more. One more measured contact gave no result, as its relaxation didn't settle. A later comparison, with one spectrum each of MoSSe, WSSe, PtTe₂, phosphorene, arsenene and PbI₂ (such as that of Sakano et al.), was worse: their hole barriers were 0.38 eV off (0.73 for phosphorene), and a change of channel 0.41 eV, against 0.73 for predicting none. Beyond those, only the dichalcogenides of Mo and W, PtSe₂, InSe and GaSe were compared. The other properties, the metallic compounds and most of the other contacts weren't.", "properties": {"electron barrier": {"bar": "missed, with an error of 0.23 eV in a change of contact in spectra, against 0.20 for predicting no change, though it met the bar in devices and, over all the spectra, for a change of channel", "least_change_taken_as_resolved": "0.45 eV"}, "hole barrier": {"bar": "missed, with an error of 0.23 eV in a change of contact in spectra, against 0.20 for predicting no change, though it met the bar in devices and, over all the spectra, for a change of channel", "least_change_taken_as_resolved": "0.45 eV"}}, "failed": {"a barrier's change between two contacts, against spectra": "an error in a change of 0.23 eV, against a bar of 0.40 and 0.20 for predicting no change, though it beat that against devices"}}, "limits": "This is an ideal, clean and static contact to an undoped sheet, unlike a metal that is evaporated straight onto one. The free sheet's edges are moved rigidly, which leaves out the contact's screening of the gap and the mixing of their states. Barriers read from transistors can be far lower. Only pure Fe, Co and Ni have spin, and no charge density wave is looked for, though a contact's free top layer can relax into one. The sheet can shift one thin slab's work function by up to about 0.3 eV.", "definitions": "The electron barrier is the sheet's conduction edge less the Fermi level, and the hole barrier the Fermi level less its valence edge. The spacing is between the two facing planes of atoms. The work of separation parts the two without letting either relax.", "free_sheet": {"structure": "matlockite type", "lattice_A": [3.984, 3.984], "ionisation_energy_eV": 6.767, "electron_affinity_eV": 4.824}, "values": {"electron_barrier_eV": 1.108, "hole_barrier_eV": 0.835, "work_function_of_slab_underside_eV": 6.112, "vacuum_level_change_on_adding_sheet_eV": -0.149, "rigid_work_of_separation_J_per_m2": 0.253, "spacing_between_outer_planes_A": 3.418}, "cells": [{"contact_thickness": "2 layers", "contact_strains": [0.0174, -0.021], "area_A2": 47.63, "weight": 1, "values": {"electron_barrier_eV": 1.108, "hole_barrier_eV": 0.835, "work_function_of_slab_underside_eV": 6.112, "vacuum_level_change_on_adding_sheet_eV": -0.149, "rigid_work_of_separation_J_per_m2": 0.253, "spacing_between_outer_planes_A": 3.418}, "largest_force_eV_per_A": 0.003, "structure_from_learned_potential": {"cell_A": [[3.984, 3.984, 0.0], [-7.969, 3.984, 0.0], [0.0, 0.0, 33.021]], "symbols": ["Bi", "I", "Bi", "O", "O", "I", "Bi", "I", "Bi", "O", "O", "I", "Bi", "I", "Bi", "O", "O", "I", "S", "S", "S", "S", "S", "Ta", "Ta", "Ta", "Ta", "Ta", "S", "S", "S", "S", "S", "S", "S", "S", "S", "S", "Ta", "Ta", "Ta", "Ta", "Ta", "S", "S", "S", "S", "S"], "positions_A": [[-2.139, 8.158, 24.148], [-0.152, 10.146, 26.02], [-0.151, 10.147, 21.7], [-2.14, 10.145, 22.928], [-0.15, 8.153, 22.926], [-2.145, 8.147, 19.844], [1.843, 4.17, 24.146], [3.833, 6.162, 26.021], [3.83, 6.159, 21.699], [1.845, 6.162, 22.927], [3.836, 4.171, 22.926], [1.853, 4.179, 19.838], [1.846, 8.156, 24.147], [3.834, 10.145, 26.02], [3.831, 10.148, 21.7], [1.842, 10.146, 22.927], [3.834, 8.155, 22.927], [1.837, 8.152, 19.844], [0.85, 3.241, 16.391], [0.056, 0.061, 16.395], [-1.528, 5.644, 16.393], [-2.33, 2.446, 16.395], [-4.715, 4.847, 16.393], [-0.996, 3.789, 14.84], [2.192, 4.582, 14.842], [-3.381, 6.181, 14.839], [-4.179, 2.994, 14.839], [-6.571, 5.379, 14.84], [0.855, 3.245, 13.283], [0.057, 0.06, 13.283], [-1.534, 5.637, 13.282], [-2.331, 2.448, 13.283], [-4.722, 4.841, 13.282], [-0.531, 1.859, 10.116], [2.656, 2.656, 10.116], [-2.922, 4.25, 10.116], [0.266, 5.047, 10.116], [-6.11, 3.453, 10.116], [-1.062, 3.719, 8.564], [2.125, 4.516, 8.564], [-3.453, 6.11, 8.564], [-4.25, 2.922, 8.564], [-6.641, 5.313, 8.564], [-0.531, 1.859, 7.0], [2.656, 2.656, 7.0], [-2.922, 4.25, 7.0], [0.266, 5.047, 7.0], [-6.11, 3.453, 7.0]]}, "structure_after_dft": {"cell_A": [[3.984, 3.984, 0.0], [-7.969, 3.984, 0.0], [0.0, 0.0, 33.021]], "symbols": ["Bi", "I", "Bi", "O", "O", "I", "Bi", "I", "Bi", "O", "O", "I", "Bi", "I", "Bi", "O", "O", "I", "S", "S", "S", "S", "S", "Ta", "Ta", "Ta", "Ta", "Ta", "S", "S", "S", "S", "S", "S", "S", "S", "S", "S", "Ta", "Ta", "Ta", "Ta", "Ta", "S", "S", "S", "S", "S"], "positions_A": [[-2.137, 8.162, 24.064], [-0.146, 10.154, 25.918], [-0.145, 10.155, 21.621], [-2.137, 10.153, 22.844], [-0.146, 8.159, 22.843], [-2.144, 8.155, 19.77], [1.845, 4.175, 24.064], [3.839, 6.169, 25.918], [3.836, 6.166, 21.622], [1.848, 6.17, 22.842], [3.839, 4.178, 22.842], [1.86, 4.19, 19.775], [1.847, 8.162, 24.064], [3.839, 10.153, 25.918], [3.839, 10.154, 21.621], [1.844, 10.153, 22.843], [3.838, 8.163, 22.844], [1.842, 8.158, 19.771], [0.826, 3.227, 16.351], [0.033, 0.049, 16.355], [-1.549, 5.634, 16.356], [-2.352, 2.433, 16.354], [-4.734, 4.836, 16.355], [-1.025, 3.784, 14.799], [2.164, 4.569, 14.797], [-3.404, 6.17, 14.796], [-4.207, 2.986, 14.797], [-6.591, 5.364, 14.798], [0.83, 3.231, 13.246], [0.036, 0.05, 13.245], [-1.551, 5.63, 13.242], [-2.351, 2.437, 13.246], [-4.739, 4.834, 13.242], [-0.531, 1.859, 10.258], [2.656, 2.656, 10.258], [-2.922, 4.25, 10.258], [0.266, 5.047, 10.258], [-6.11, 3.453, 10.258], [-1.062, 3.719, 8.707], [2.125, 4.516, 8.707], [-3.453, 6.11, 8.707], [-4.25, 2.922, 8.707], [-6.641, 5.313, 8.707], [-0.531, 1.859, 7.147], [2.656, 2.656, 7.147], [-2.922, 4.25, 7.147], [0.266, 5.047, 7.147], [-6.11, 3.453, 7.147]]}}], "run_times": ["starting structure from the learned potential PET-MAD (48 atoms): 34 s on 16 vCPUs (AMD EPYC).", "r²SCAN+rVV10 relaxation in our DFT code (48 atoms): 175 s on 16 vCPUs (AMD EPYC).", "r²SCAN+rVV10 single point in our DFT code (48 atoms): 275 s on 16 vCPUs (Intel Xeon).", "r²SCAN+rVV10 single points on the whole and its two parts in our DFT code (48 atoms): 119 s on 16 vCPUs (AMD EPYC).", "HSE06 run on the free sheet of BiOI for its spin–orbit shifts, without the coupling, started from r²SCAN, in our DFT code (6 atoms): 30 s on 16 vCPUs (Intel Xeon).", "HSE06 run on the free sheet of BiOI for its spin–orbit shifts, with the coupling, started from r²SCAN, in our DFT code (6 atoms): 369 s on 16 vCPUs (Intel Xeon)."]}